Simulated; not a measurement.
{"series": "The size of Ag on a site of Ni in metals", "what_changes": "the host", "about": "These values are gathered from the members' own records, and the series may have further members that aren't given here. A pair of members is compared in the methods that have both. The methods disagree on it if two put it in opposite orders, each by more than any stated margin, and it's otherwise too close to tell if one is within that margin. Signs are counted likewise. A percentage is null where the mean size is within the margin. Agreement between methods doesn't show that they're right.", "quantities": [{"quantity": "the relaxation volume, in Å³", "methods_and_checks": ["Plane-wave PAW DFT, from supercells' stresses, with each method on its own lattice. On about 4×4×4 k-points the main method (PBEsol, or RPBE in Fe, Co and Ni) missed 63 measured volumes of solutes and vacancies in elemental metals by just over 25% of their mean size on average, with every clear sign right, which narrowly fails a mark that was set beforehand. It was worst in iron and for both vacancies that were checked, whose contractions came out about twice the measured ones. No compound was checked. The series' departures from straight lines depend on the k-mesh, and are unsure."], "members": [{"member": "B2 NiAl", "PBEsol": 8.0, "r²SCAN": 8.3, "RPBE": 8.7}, {"member": "fluorite-type NiSi2", "PBEsol": 14.3, "r²SCAN": 15.5, "RPBE": 15.8}, {"member": "orthorhombic NiSi", "PBEsol": 8.8, "r²SCAN": 9.3, "RPBE": 9.7}], "agreement": {"margin": 0.7, "all methods": {"on_each_member's_sign": {"agree": 3, "disagree": 0}, "on_each_pair's_order": {"agree": 3, "disagree": 0}}, "r²SCAN against PBEsol": {"on_each_member's_sign": {"agree": 3, "disagree": 0}, "on_each_pair's_order": {"agree": 3, "disagree": 0}, "mean_difference": 0.667, "mean_absolute_difference_as_percent_of_the_mean_size": 6.4, "mean_absolute_difference_in_changes_between_members_as_percent_of_their_mean_size": 14.3}, "RPBE against PBEsol": {"on_each_member's_sign": {"agree": 3, "disagree": 0}, "on_each_pair's_order": {"agree": 3, "disagree": 0}, "mean_difference": 1.03, "mean_absolute_difference_as_percent_of_the_mean_size": 10.0, "mean_absolute_difference_in_changes_between_members_as_percent_of_their_mean_size": 12.7}}}]}